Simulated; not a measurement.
{"formula": "MgH2", "space_group": "P4_2/mnm", "property": "elastic stiffness", "method": {"name": "r²SCAN, from the stresses under strains of about 1% with the atoms relaxed, at 0 K", "program": "dft", "known_error": "In our tests of r²SCAN on semiconductors and insulators without moments, the bulk modulus was typically 6% from the measured one (167 crystals), and the shear modulus 4%, mostly too high (57)."}, "notes": ["The constants are the independent ones, in Voigt's notation, with x along a and y in the plane of a and b.", "The first three moduli are a polycrystal's, as Hill's means of Reuss's and Voigt's bounds, and they give the sound speeds and the Debye temperature. The hydrostatic bulk modulus is a single crystal's, in the limit of zero pressure. The minimum conductivity is Cahill's estimate of what vibrations alone would carry in the same solid fully disordered, at high temperature, and isn't the crystal's.", "An elastically stable crystal can still have unstable vibrations.", "The remaining notes are on the crystal's structure and ground state.", "The gap in r²SCAN is typically 20 to 30% too narrow, by our tests."], "values": {"bulk_modulus_GPa": 52.8, "shear_modulus_GPa": 37.9, "young_modulus_GPa": 91.7, "poisson_ratio": 0.21, "elastically_stable": true, "elastic_constants_GPa": {"C11": 76.7, "C12": 37.9, "C13": 29.0, "C33": 141, "C44": 40.4, "C66": 55.1}, "density_g_per_cm3": 1.45, "hydrostatic_bulk_modulus_GPa": 51.6, "bulk_modulus_bounds_GPa": [51.6, 54.1], "shear_modulus_bounds_GPa": [35.4, 40.4], "universal_anisotropy_index": 0.77, "bulk_over_shear_modulus": 1.39, "young_moduli_along_x_y_z_GPa": [56.3, 56.3, 127], "linear_compressibilities_along_x_y_z_per_TPa": [7.74, 7.74, 3.9], "longitudinal_sound_speed_km_per_s": 8.44, "transverse_sound_speed_km_per_s": 5.11, "mean_sound_speed_km_per_s": 5.65, "debye_temperature_K": 780, "minimum_lattice_thermal_conductivity_W_per_m_K": 2.2}, "measured": ["The measured bulk modulus is 43 ± 2 GPa, at room temperature (quoted by Yartys et al., arXiv:2005.03410, 2020).", "Crystals usually soften as they warm, so a modulus that is measured at room temperature tends to lie below the true one at 0 K.", "Measured: bulk modulus 45 GPa (TiO2 type).", "Measured: density 1.45 g/cm³.", "Measured: density 1.44 g/cm³."], "structure": {"cell": {"a": 4.485, "c": 2.996}, "sites": [["Mg", "2a", 0, 0, 0], ["H", "4f", 0.3047, 0.3047, 0]], "relaxed_in": "r²SCAN", "starting_structure": "a measured one from the Crystallography Open Database"}, "ground_state": {"method": "r²SCAN", "program": "dft", "energy_above_hull_meV_per_atom": 0, "magnetic_order": "none"}, "run_times": {"this_property": ["r²SCAN relaxation in a fixed cell for the elastic constants, 4 runs (6 atoms, 300 k-points, 3 steps): 6 to 9 s each on 4 vCPUs (AMD EPYC), summing to 30 s."]}}